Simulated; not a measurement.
{"formula": "TlAg2YBr6", "space_group": "R3", "property": "relaxed structure and formation energy", "method": {"name": "r²SCAN+rVV10", "program": "our DFT code"}, "notes": ["A learned potential took the relaxation's first steps, and DFT finished it. No distortion of lower symmetry was looked for, except any that an order of spins or orbitals brings, so the crystal may be unstable against one.", "The values with spin–orbit coupling rest on a further run, with no atom moved. All the others leave it out. In our tests on six compounds, our DFT code and VASP differed by 0.01 eV per atom on average in the coupling's effect on the formation energy.", "The hull is built from a list of measured and predicted phases of these elements, in the same method. Most of those were relaxed by a learned potential and then loosely by DFT, which in a few left the potential's cell as it was.", "In our tests the cohesive energies of 22 transition metals missed by 0.4 eV per atom on average, and a compound carries its elements' errors in proportion.", "Without spin–orbit coupling, which lowers free atoms of Tl, Pb, Bi and Po, the cohesive energy is too high.", "A label such as Ag1 counts that element's sites, in the structure's order.", "Our list of phases has no other structure of this formula, so none was compared.", "r²SCAN+rVV10 puts Cu's and Ag's filled d levels too high, so such a compound's gap is typically 1 to 2 eV too narrow, and can close."], "values": {"formation_energy_eV_per_atom": -1.189, "energy_above_hull_meV_per_atom": 46, "cohesive_energy_eV_per_atom": 3.38, "band_gap_eV": 2.74, "gap_is_direct": false, "least_direct_gap_eV": 2.82, "density_g_per_cm3": 5.36, "volume_Å3_per_atom": 30.65, "magnetic_order": "none", "formation_energy_with_spin_orbit_eV_per_atom": -1.167, "band_gap_with_spin_orbit_eV": 2.73, "least_direct_gap_with_spin_orbit_eV": 2.79, "dimensions_of_bonding": 3, "is_polar": true, "nearest_neighbours_Å": {"Y–Br": 2.8, "Ag–Br": 2.83, "Tl–Br": 3.18}, "neighbours": {"Tl": "6 Br (3 at 3.18 and 3 at 3.38 Å) [TlBr₆ octahedron, angles 79 to 107°]", "Ag1": "6 Br (3 at 2.86 and 3 at 2.88 Å) [AgBr₆ octahedron, angles 82 to 98°]", "Ag2": "6 Br (3 at 2.83 and 3 at 2.92 Å) [AgBr₆ octahedron, angles 81 to 100°]", "Y": "6 Br (3 at 2.80 and 3 at 2.81 Å) [YBr₆ octahedron, angles 84 to 96°]", "Br1": "1 Y at 2.81 Å, 2 Ag at 2.83 and 2.86 Å and 1 Tl at 3.38 Å", "Br2": "1 Y at 2.80 Å, 2 Ag at 2.88 and 2.92 Å and 1 Tl at 3.18 Å"}, "shortest_distances_of_other_pairs_Å": {"Tl–Ag": 3.69, "Ag–Y": 3.7}, "lowest_mixture_of_other_formulas": [{"formula": "AgBr", "space_group": "Fm-3m", "share_of_atoms": 0.4, "formation_energy_eV_per_atom": -0.436, "structure_is_from": "the Materials Project"}, {"formula": "Tl2YBr5", "space_group": "Pnma", "share_of_atoms": 0.4, "formation_energy_eV_per_atom": -1.586, "structure_is_by_analogy": true}, {"formula": "YBr3", "space_group": "C2/m", "share_of_atoms": 0.2, "formation_energy_eV_per_atom": -2.13, "structure_is_from": "the Materials Project"}], "energy_above_that_mixture_meV_per_atom": 46}, "structure": {"cell": {"a": 7.269, "c": 20.093}, "sites": [["Tl", "3a", 0, 0, 0], ["Ag", "3a", 0, 0, 0.1838], ["Ag", "3a", 0, 0, 0.7048], ["Y", "3a", 0, 0, 0.5207], ["Br", "9b", 0.0001, 0.3429, 0.114], ["Br", "9b", 0.0748, 0.7377, 0.2746]], "relaxed_in": "r²SCAN+rVV10", "before_relaxation": {"source": "a calculated one from the Alexandria database", "space_group": "R3", "cell": {"a": 7.428, "c": 20.475}, "sites": [["Tl", "3a", 0, 0, 0], ["Ag", "3a", 0, 0, 0.1881], ["Ag", "3a", 0, 0, 0.7068], ["Y", "3a", 0, 0, 0.519], ["Br", "9b", 0.0038, 0.3423, 0.114], ["Br", "9b", 0.0757, 0.7305, 0.2727]]}}, "notes_on_the_results": {"notes": ["Through its 6 Br, Tl shares a face with 1 Ag, edges with 3 Ag, and corners with 3 Ag and 6 Y. Through its 6 Br, Ag1 shares a face with 1 Tl, edges with 3 Y, and corners with 3 Tl and 6 Ag (Ag–Br–Ag 128 to 153°). Through its 6 Br, Ag2 shares a face with 1 Y, edges with 3 Tl, and corners with 6 Ag (Ag–Br–Ag 128 to 153°) and 3 Y. Through its 6 Br, Y shares a face with 1 Ag, edges with 3 Ag, and corners with 6 Tl and 3 Ag.", "The formation energy is relative to hcp Tl, fcc Ag, hcp Y (ferromagnetic in r²SCAN+rVV10, unlike the real metal; the moments lower that metal by about 40 meV per Y atom) and solid Br₂.", "No moments survive from a start with parallel spins.", "The band gap is indirect, from the zone-boundary point k = (0, 0.5, 1) to Γ. The least direct gap lies at a point near k = (0, 0, 0.12). Here k is in the reciprocal axes of the conventional cell."], "on_the_method": {"known_error": "On compounds with a large volume per atom in our tests, it missed measured formation enthalpies by 0.06 eV per atom and volumes by 1.7% on average. Its competing phases and elements may have used any of our builds. Put on one zero, their energies agreed within 0.13 meV per atom in nine of ten, but about one magnetic run in fifty ended in another state."}}, "run_times": {"relaxation_and_ground_state": ["The learned potential PET-MAD, first guess at the structure, which DFT may not use (10 atoms): 12 s on 4 vCPUs (AMD EPYC).", "Our DFT code, r²SCAN+rVV10 single point, 2 runs (10 atoms): 8 s (25 k-points) and 19 s (3×3×3 k-mesh, spin-polarised) on 4 vCPUs (Intel Xeon).", "Our DFT code, r²SCAN+rVV10 relaxation (10 atoms, 3×3×3 k-mesh, 7 steps): 17 s on 4 vCPUs (Intel Xeon).", "Our DFT code, r²SCAN+rVV10 relaxation (10 atoms, 5×5×5 k-mesh, 2 steps): 9 s on 16 vCPUs (Intel Xeon).", "Our DFT code, r²SCAN+rVV10 single point with band energies, 5 runs (10 atoms, 50 k-points): from 17 s (bands at 7 k-points) to 32 s (bands at 19 k-points) on 4 vCPUs (Intel Xeon), summing to 2.0 min.", "Our DFT code, r²SCAN+rVV10+SOC single point with band energies (10 atoms, 25 k-points, bands at 9 k-points): 8 s on 16 vCPUs (Intel Xeon).", "Together these used 16 vCPU-minutes."]}}